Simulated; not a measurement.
{"series": "dissociative adsorption, as the face changes (reaction: C₃H₈(g) → CH(CH₃)₂* + H*; crystal: AlN; cover of the other sites: none)", "what_changes": "the face", "about": "These values are gathered from the members' own records, and the series may have further members that aren't given here. A pair of members is compared in the methods that have both. The methods disagree on it if two put it in opposite orders, each by more than any stated margin, and it's otherwise too close to tell if one is within that margin. Signs are counted likewise. A percentage is null where the mean size is within the margin. Agreement between methods doesn't show that they're right.", "quantities": [{"quantity": "the barrier from the lowest earlier minimum on the surface to the saddle, in eV", "methods_and_checks": ["Plane-wave PAW DFT on slabs in the DFT code, with no zero-point terms. A learned potential proposed the structures, r²SCAN+rVV10 converged them, and any other method is a single point on those. This sort of step missed our check against measurements. Against 3 measured activation energies of hydrides' and HCl's sticking on Si(001) and Ge(001), with zero-point terms added and the lowest of our mechanisms for each, r²SCAN+rVV10 was off by 0.33 eV on average (98% of their mean size), and too low in each. On the same structures the error was 0.26 eV (77%) in HSE06-D3(BJ), 0.21 eV (62%) in rev-vdW-DF2, 0.19 eV (57%) in RPBE. An apparent activation energy of sticking is only a rough measure of the saddle's energy from the gas. RPBE has no dispersion term, so can put a state that dispersion binds, as it does a large adsorbed molecule, far too high. The methods' agreement is therefore also counted without it."], "members": [{"member": "(000-1)-2×2 with metal adatoms, at an adatom and the nearest rest atom (bare Al and bare N)", "r²SCAN+rVV10": 1.14, "HSE06-D3(BJ)": 1.13, "rev-vdW-DF2": 1.03, "RPBE": 1.25, "ωB97M-V": 1.26}, {"member": "(0001)-2×2 with metal adatoms, at an adatom and the nearest rest atom (bare Al and bare Al)", "note": "Its own record lists a doubt. In its lowest product a bond of the surface's own has opened. Its reaction energy is for the product in which CH(CH₃)₂ goes to the Al adatom and H to the Al rest atom, and its other values are for a path on which CH(CH₃)₂ goes to the Al rest atom and H to the Al adatom.", "r²SCAN+rVV10": 1.04, "HSE06-D3(BJ)": 0.98, "rev-vdW-DF2": 1.01, "RPBE": 1.63, "ωB97M-V": 1.22}, {"member": "(10-10), at two bonded surface atoms (bare Al and bare N)", "r²SCAN+rVV10": 0.84, "HSE06-D3(BJ)": 0.85, "rev-vdW-DF2": 0.84, "RPBE": 0.92, "ωB97M-V": 1.02}], "agreement": {"margin": 0.03, "all methods but RPBE": {"on_each_member's_sign": {"agree": 3, "disagree": 0}, "on_each_pair's_order": {"agree": 2, "disagree": 0, "too_close_to_tell": 1}}, "all methods": {"on_each_member's_sign": {"agree": 3, "disagree": 0}, "on_each_pair's_order": {"agree": 2, "disagree": 1}}, "HSE06-D3(BJ) against r²SCAN+rVV10": {"on_each_member's_sign": {"agree": 3, "disagree": 0}, "on_each_pair's_order": {"agree": 3, "disagree": 0}, "mean_difference": -0.02, "mean_absolute_difference_as_percent_of_the_mean_size": 2.6, "mean_absolute_difference_in_changes_between_members_as_percent_of_their_mean_size": 23.3}, "rev-vdW-DF2 against r²SCAN+rVV10": {"on_each_member's_sign": {"agree": 3, "disagree": 0}, "on_each_pair's_order": {"agree": 2, "disagree": 0, "too_close_to_tell": 1}, "mean_difference": -0.0467, "mean_absolute_difference_as_percent_of_the_mean_size": 4.6, "mean_absolute_difference_in_changes_between_members_as_percent_of_their_mean_size": 36.7}, "ωB97M-V against r²SCAN+rVV10": {"on_each_member's_sign": {"agree": 3, "disagree": 0}, "on_each_pair's_order": {"agree": 3, "disagree": 0}, "mean_difference": 0.16, "mean_absolute_difference_as_percent_of_the_mean_size": 15.9, "mean_absolute_difference_in_changes_between_members_as_percent_of_their_mean_size": 20.0}, "RPBE against r²SCAN+rVV10": {"on_each_member's_sign": {"agree": 3, "disagree": 0}, "on_each_pair's_order": {"agree": 2, "disagree": 1}, "mean_difference": 0.26, "mean_absolute_difference_as_percent_of_the_mean_size": 25.8, "mean_absolute_difference_in_changes_between_members_as_percent_of_their_mean_size": 170.0}}}, {"quantity": "the largest rise on the whole way from the reactants to the products, any desorption included, in eV", "methods_and_checks": ["Plane-wave PAW DFT on slabs in the DFT code, with no zero-point terms. A learned potential proposed the structures, r²SCAN+rVV10 converged them, and any other method is a single point on those. This sort of step missed our check against measurements. Against 3 measured activation energies of hydrides' and HCl's sticking on Si(001) and Ge(001), with zero-point terms added and the lowest of our mechanisms for each, r²SCAN+rVV10 was off by 0.33 eV on average (98% of their mean size), and too low in each. On the same structures the error was 0.26 eV (77%) in HSE06-D3(BJ), 0.21 eV (62%) in rev-vdW-DF2, 0.19 eV (57%) in RPBE. An apparent activation energy of sticking is only a rough measure of the saddle's energy from the gas. RPBE has no dispersion term, so can put a state that dispersion binds, as it does a large adsorbed molecule, far too high. The methods' agreement is therefore also counted without it."], "members": [{"member": "(000-1)-2×2 with metal adatoms, at an adatom and the nearest rest atom (bare Al and bare N)", "r²SCAN+rVV10": 1.14, "HSE06-D3(BJ)": 1.13, "rev-vdW-DF2": 1.03, "RPBE": 1.25, "ωB97M-V": 1.26}, {"member": "(0001)-2×2 with metal adatoms, at an adatom and the nearest rest atom (bare Al and bare Al)", "note": "Its own record lists a doubt. In its lowest product a bond of the surface's own has opened. Its reaction energy is for the product in which CH(CH₃)₂ goes to the Al adatom and H to the Al rest atom, and its other values are for a path on which CH(CH₃)₂ goes to the Al rest atom and H to the Al adatom.", "r²SCAN+rVV10": 1.04, "HSE06-D3(BJ)": 0.98, "rev-vdW-DF2": 1.01, "RPBE": 1.7, "ωB97M-V": 1.22}, {"member": "(10-10), at two bonded surface atoms (bare Al and bare N)", "r²SCAN+rVV10": 0.84, "HSE06-D3(BJ)": 0.85, "rev-vdW-DF2": 0.84, "RPBE": 1.04, "ωB97M-V": 1.02}], "agreement": {"margin": 0.03, "all methods but RPBE": {"on_each_member's_sign": {"agree": 3, "disagree": 0}, "on_each_pair's_order": {"agree": 2, "disagree": 0, "too_close_to_tell": 1}}, "all methods": {"on_each_member's_sign": {"agree": 3, "disagree": 0}, "on_each_pair's_order": {"agree": 2, "disagree": 1}}, "HSE06-D3(BJ) against r²SCAN+rVV10": {"on_each_member's_sign": {"agree": 3, "disagree": 0}, "on_each_pair's_order": {"agree": 3, "disagree": 0}, "mean_difference": -0.02, "mean_absolute_difference_as_percent_of_the_mean_size": 2.6, "mean_absolute_difference_in_changes_between_members_as_percent_of_their_mean_size": 23.3}, "rev-vdW-DF2 against r²SCAN+rVV10": {"on_each_member's_sign": {"agree": 3, "disagree": 0}, "on_each_pair's_order": {"agree": 2, "disagree": 0, "too_close_to_tell": 1}, "mean_difference": -0.0467, "mean_absolute_difference_as_percent_of_the_mean_size": 4.6, "mean_absolute_difference_in_changes_between_members_as_percent_of_their_mean_size": 36.7}, "ωB97M-V against r²SCAN+rVV10": {"on_each_member's_sign": {"agree": 3, "disagree": 0}, "on_each_pair's_order": {"agree": 3, "disagree": 0}, "mean_difference": 0.16, "mean_absolute_difference_as_percent_of_the_mean_size": 15.9, "mean_absolute_difference_in_changes_between_members_as_percent_of_their_mean_size": 20.0}, "RPBE against r²SCAN+rVV10": {"on_each_member's_sign": {"agree": 3, "disagree": 0}, "on_each_pair's_order": {"agree": 2, "disagree": 1}, "mean_difference": 0.323, "mean_absolute_difference_as_percent_of_the_mean_size": 32.1, "mean_absolute_difference_in_changes_between_members_as_percent_of_their_mean_size": 183.3}}}, {"quantity": "the saddle's energy from the gas, in eV", "methods_and_checks": ["Plane-wave PAW DFT on slabs in the DFT code, with no zero-point terms. A learned potential proposed the structures, r²SCAN+rVV10 converged them, and any other method is a single point on those. This sort of step missed our check against measurements. Against 3 measured activation energies of hydrides' and HCl's sticking on Si(001) and Ge(001), with zero-point terms added and the lowest of our mechanisms for each, r²SCAN+rVV10 was off by 0.33 eV on average (98% of their mean size), and too low in each. On the same structures the error was 0.26 eV (77%) in HSE06-D3(BJ), 0.21 eV (62%) in rev-vdW-DF2, 0.19 eV (57%) in RPBE. An apparent activation energy of sticking is only a rough measure of the saddle's energy from the gas. RPBE has no dispersion term, so can put a state that dispersion binds, as it does a large adsorbed molecule, far too high. The methods' agreement is therefore also counted without it."], "members": [{"member": "(000-1)-2×2 with metal adatoms, at an adatom and the nearest rest atom (bare Al and bare N)", "r²SCAN+rVV10": 0.46, "HSE06-D3(BJ)": 0.36, "rev-vdW-DF2": 0.5, "RPBE": 1.24, "ωB97M-V": 0.54}, {"member": "(0001)-2×2 with metal adatoms, at an adatom and the nearest rest atom (bare Al and bare Al)", "note": "Its own record lists a doubt. In its lowest product a bond of the surface's own has opened. Its reaction energy is for the product in which CH(CH₃)₂ goes to the Al adatom and H to the Al rest atom, and its other values are for a path on which CH(CH₃)₂ goes to the Al rest atom and H to the Al adatom.", "r²SCAN+rVV10": 0.74, "HSE06-D3(BJ)": 0.62, "rev-vdW-DF2": 0.76, "RPBE": 1.7, "ωB97M-V": 0.89}, {"member": "(10-10), at two bonded surface atoms (bare Al and bare N)", "r²SCAN+rVV10": 0.24, "HSE06-D3(BJ)": 0.15, "rev-vdW-DF2": 0.34, "RPBE": 1.04, "ωB97M-V": 0.38}], "agreement": {"margin": 0.03, "all methods but RPBE": {"on_each_member's_sign": {"agree": 3, "disagree": 0}, "on_each_pair's_order": {"agree": 3, "disagree": 0}}, "all methods": {"on_each_member's_sign": {"agree": 3, "disagree": 0}, "on_each_pair's_order": {"agree": 3, "disagree": 0}}, "HSE06-D3(BJ) against r²SCAN+rVV10": {"on_each_member's_sign": {"agree": 3, "disagree": 0}, "on_each_pair's_order": {"agree": 3, "disagree": 0}, "mean_difference": -0.103, "mean_absolute_difference_as_percent_of_the_mean_size": 21.5, "mean_absolute_difference_in_changes_between_members_as_percent_of_their_mean_size": 6.0}, "rev-vdW-DF2 against r²SCAN+rVV10": {"on_each_member's_sign": {"agree": 3, "disagree": 0}, "on_each_pair's_order": {"agree": 3, "disagree": 0}, "mean_difference": 0.0533, "mean_absolute_difference_as_percent_of_the_mean_size": 11.1, "mean_absolute_difference_in_changes_between_members_as_percent_of_their_mean_size": 16.0}, "ωB97M-V against r²SCAN+rVV10": {"on_each_member's_sign": {"agree": 3, "disagree": 0}, "on_each_pair's_order": {"agree": 3, "disagree": 0}, "mean_difference": 0.123, "mean_absolute_difference_as_percent_of_the_mean_size": 25.7, "mean_absolute_difference_in_changes_between_members_as_percent_of_their_mean_size": 14.0}, "RPBE against r²SCAN+rVV10": {"on_each_member's_sign": {"agree": 3, "disagree": 0}, "on_each_pair's_order": {"agree": 3, "disagree": 0}, "mean_difference": 0.847, "mean_absolute_difference_as_percent_of_the_mean_size": 176.4, "mean_absolute_difference_in_changes_between_members_as_percent_of_their_mean_size": 36.0}}}, {"quantity": "the adsorption energy, in eV", "methods_and_checks": ["Plane-wave PAW DFT on slabs in the DFT code, with no zero-point terms. A learned potential proposed the structures, r²SCAN+rVV10 converged them, and any other method is a single point on those. This sort of step missed our check against measurements. Against 3 measured activation energies of hydrides' and HCl's sticking on Si(001) and Ge(001), with zero-point terms added and the lowest of our mechanisms for each, r²SCAN+rVV10 was off by 0.33 eV on average (98% of their mean size), and too low in each. On the same structures the error was 0.26 eV (77%) in HSE06-D3(BJ), 0.21 eV (62%) in rev-vdW-DF2, 0.19 eV (57%) in RPBE. An apparent activation energy of sticking is only a rough measure of the saddle's energy from the gas. RPBE has no dispersion term, so can put a state that dispersion binds, as it does a large adsorbed molecule, far too high. The methods' agreement is therefore also counted without it."], "members": [{"member": "(000-1)-2×2 with metal adatoms, at an adatom and the nearest rest atom (bare Al and bare N)", "r²SCAN+rVV10": -0.67, "HSE06-D3(BJ)": -0.78, "rev-vdW-DF2": -0.52, "RPBE": -0.01, "ωB97M-V": -0.72}, {"member": "(0001)-2×2 with metal adatoms, at an adatom and the nearest rest atom (bare Al and bare Al)", "note": "Its own record lists a doubt. In its lowest product a bond of the surface's own has opened. Its reaction energy is for the product in which CH(CH₃)₂ goes to the Al adatom and H to the Al rest atom, and its other values are for a path on which CH(CH₃)₂ goes to the Al rest atom and H to the Al adatom.", "r²SCAN+rVV10": -0.3, "HSE06-D3(BJ)": -0.36, "rev-vdW-DF2": -0.25, "RPBE": 0.07, "ωB97M-V": -0.33}, {"member": "(10-10), at two bonded surface atoms (bare Al and bare N)", "r²SCAN+rVV10": -0.6, "HSE06-D3(BJ)": -0.7, "rev-vdW-DF2": -0.5, "RPBE": 0.11, "ωB97M-V": -0.64}], "agreement": {"margin": 0.03, "all methods but RPBE": {"on_each_member's_sign": {"agree": 3, "disagree": 0}, "on_each_pair's_order": {"agree": 2, "disagree": 0, "too_close_to_tell": 1}}, "all methods": {"on_each_member's_sign": {"agree": 0, "disagree": 2, "too_close_to_tell": 1}, "on_each_pair's_order": {"agree": 1, "disagree": 1, "too_close_to_tell": 1}}, "HSE06-D3(BJ) against r²SCAN+rVV10": {"on_each_member's_sign": {"agree": 3, "disagree": 0}, "on_each_pair's_order": {"agree": 3, "disagree": 0}, "mean_difference": -0.09, "mean_absolute_difference_as_percent_of_the_mean_size": 17.2, "mean_absolute_difference_in_changes_between_members_as_percent_of_their_mean_size": 13.5}, "rev-vdW-DF2 against r²SCAN+rVV10": {"on_each_member's_sign": {"agree": 3, "disagree": 0}, "on_each_pair's_order": {"agree": 2, "disagree": 0, "too_close_to_tell": 1}, "mean_difference": 0.1, "mean_absolute_difference_as_percent_of_the_mean_size": 19.1, "mean_absolute_difference_in_changes_between_members_as_percent_of_their_mean_size": 27.0}, "ωB97M-V against r²SCAN+rVV10": {"on_each_member's_sign": {"agree": 3, "disagree": 0}, "on_each_pair's_order": {"agree": 3, "disagree": 0}, "mean_difference": -0.04, "mean_absolute_difference_as_percent_of_the_mean_size": 7.6, "mean_absolute_difference_in_changes_between_members_as_percent_of_their_mean_size": 5.4}, "RPBE against r²SCAN+rVV10": {"on_each_member's_sign": {"agree": 0, "disagree": 2, "too_close_to_tell": 1}, "on_each_pair's_order": {"agree": 2, "disagree": 1}, "mean_difference": 0.58, "mean_absolute_difference_as_percent_of_the_mean_size": 110.8, "mean_absolute_difference_in_changes_between_members_as_percent_of_their_mean_size": 91.9}}}, {"quantity": "the reaction energy, in eV", "methods_and_checks": ["Plane-wave PAW DFT on slabs in the DFT code, with no zero-point terms. A learned potential proposed the structures, r²SCAN+rVV10 converged them, and any other method is a single point on those. This sort of step missed our check against measurements. Against 3 measured activation energies of hydrides' and HCl's sticking on Si(001) and Ge(001), with zero-point terms added and the lowest of our mechanisms for each, r²SCAN+rVV10 was off by 0.33 eV on average (98% of their mean size), and too low in each. On the same structures the error was 0.26 eV (77%) in HSE06-D3(BJ), 0.21 eV (62%) in rev-vdW-DF2, 0.19 eV (57%) in RPBE. An apparent activation energy of sticking is only a rough measure of the saddle's energy from the gas. RPBE has no dispersion term, so can put a state that dispersion binds, as it does a large adsorbed molecule, far too high. The methods' agreement is therefore also counted without it."], "members": [{"member": "(000-1)-2×2 with metal adatoms, at an adatom and the nearest rest atom (bare Al and bare N)", "r²SCAN+rVV10": -2.35, "HSE06-D3(BJ)": -2.55, "rev-vdW-DF2": -2.2, "RPBE": -1.77, "ωB97M-V": -2.51}, {"member": "(0001)-2×2 with metal adatoms, at an adatom and the nearest rest atom (bare Al and bare Al)", "note": "Its own record lists a doubt. In its lowest product a bond of the surface's own has opened. Its reaction energy is for the product in which CH(CH₃)₂ goes to the Al adatom and H to the Al rest atom, and its other values are for a path on which CH(CH₃)₂ goes to the Al rest atom and H to the Al adatom.", "r²SCAN+rVV10": -0.78, "HSE06-D3(BJ)": -0.86, "rev-vdW-DF2": -0.75, "RPBE": -0.28}, {"member": "(10-10), at two bonded surface atoms (bare Al and bare N)", "r²SCAN+rVV10": -1.59, "HSE06-D3(BJ)": -1.76, "rev-vdW-DF2": -1.44, "RPBE": -0.71, "ωB97M-V": -1.67}], "agreement": {"margin": 0.03, "all methods but RPBE": {"on_each_member's_sign": {"agree": 3, "disagree": 0}, "on_each_pair's_order": {"agree": 3, "disagree": 0}}, "all methods": {"on_each_member's_sign": {"agree": 3, "disagree": 0}, "on_each_pair's_order": {"agree": 3, "disagree": 0}}, "HSE06-D3(BJ) against r²SCAN+rVV10": {"on_each_member's_sign": {"agree": 3, "disagree": 0}, "on_each_pair's_order": {"agree": 3, "disagree": 0}, "mean_difference": -0.15, "mean_absolute_difference_as_percent_of_the_mean_size": 9.5, "mean_absolute_difference_in_changes_between_members_as_percent_of_their_mean_size": 7.6}, "rev-vdW-DF2 against r²SCAN+rVV10": {"on_each_member's_sign": {"agree": 3, "disagree": 0}, "on_each_pair's_order": {"agree": 3, "disagree": 0}, "mean_difference": 0.11, "mean_absolute_difference_as_percent_of_the_mean_size": 7.0, "mean_absolute_difference_in_changes_between_members_as_percent_of_their_mean_size": 7.6}, "ωB97M-V against r²SCAN+rVV10": {"on_each_member's_sign": {"agree": 2, "disagree": 0}, "on_each_pair's_order": {"agree": 1, "disagree": 0}, "mean_difference": -0.12, "mean_absolute_difference_as_percent_of_the_mean_size": 6.1, "mean_absolute_difference_in_changes_between_members_as_percent_of_their_mean_size": 10.5}, "RPBE against r²SCAN+rVV10": {"on_each_member's_sign": {"agree": 3, "disagree": 0}, "on_each_pair's_order": {"agree": 3, "disagree": 0}, "mean_difference": 0.653, "mean_absolute_difference_as_percent_of_the_mean_size": 41.5, "mean_absolute_difference_in_changes_between_members_as_percent_of_their_mean_size": 24.2}}}]}